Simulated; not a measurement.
{"formula": "KCu4(PO4)3", "space_group": "P-1", "property": "relaxed structure and formation energy", "method": {"name": "r²SCAN", "program": "dft", "known_error": "On oxides and halides in our tests, it missed measured formation enthalpies by 0.07 eV per atom and volumes by 1% on average. Its competing phases and elements may have used any of our builds. Put on one zero, their energies agreed within 0.13 meV per atom in nine of ten, but about one magnetic run in fifty ended in another state."}, "notes": ["The hull is built from a list of measured and predicted phases of these elements, in the same method. Most of those were relaxed by a learned potential and then loosely by DFT, which in a few left the potential's cell as it was.", "In our tests the cohesive energies of 22 transition metals missed by 0.4 eV per atom on average, and a compound carries its elements' errors in proportion.", "A label such as Cu1 counts that element's sites, in the structure's order.", "The formation energy is relative to bcc K, fcc Cu, black P (measured enthalpies usually start from red P or else from white P, which lies higher) and O₂ molecules.", "Our list of phases has no other structure of this formula, so none was compared.", "r²SCAN can choose the wrong magnetic order, or give one to a crystal that really has none."], "caution": "Some of these results are doubtful; see the notes after them.", "structure": {"cell": {"a": 7.453, "b": 7.839, "c": 9.466, "alpha": 108.17, "beta": 113.16, "gamma": 92.29}, "sites": [["K", "2i", 0.1936, 0.3651, 0.175], ["Cu", "2i", 0.1943, 0.8797, 0.2153], ["Cu", "2i", 0.2377, 0.9683, 0.5801], ["Cu", "2i", 0.2357, 0.6009, 0.6017], ["Cu", "2i", 0.4748, 0.7086, 0.0503], ["P", "2i", 0.1173, 0.3534, 0.7512], ["P", "2i", 0.2012, 0.9504, 0.8881], ["P", "2i", 0.4742, 0.2476, 0.55], ["O", "2i", 0.008, 0.6505, 0.1553], ["O", "2i", 0.0155, 0.0349, 0.1546], ["O", "2i", 0.0492, 0.4825, 0.6524], ["O", "2i", 0.0959, 0.1603, 0.6333], ["O", "2i", 0.2248, 0.8499, 0.7272], ["O", "2i", 0.25, 0.825, 0.9929], ["O", "2i", 0.3188, 0.0681, 0.4483], ["O", "2i", 0.3374, 0.4381, 0.8751], ["O", "2i", 0.3415, 0.1348, 0.9815], ["O", "2i", 0.3743, 0.7583, 0.5271], ["O", "2i", 0.3786, 0.4124, 0.5465], ["O", "2i", 0.4141, 0.749, 0.2712]], "relaxed_in": "r²SCAN", "before_relaxation": {"source": "a measured one from the Crystallography Open Database", "space_group": "P-1", "cell": {"a": 7.433, "b": 7.839, "c": 9.464, "alpha": 108.28, "beta": 112.68, "gamma": 92.73}, "sites": [["K", "2i", 0.1929, 0.3643, 0.1725], ["Cu", "2i", 0.1973, 0.885, 0.2118], ["Cu", "2i", 0.2314, 0.9666, 0.5746], ["Cu", "2i", 0.2324, 0.5996, 0.5952], ["Cu", "2i", 0.4741, 0.706, 0.0481], ["P", "2i", 0.1145, 0.3541, 0.7517], ["P", "2i", 0.2018, 0.9493, 0.8872], ["P", "2i", 0.4775, 0.2485, 0.5556], ["O", "2i", 0.0143, 0.651, 0.1577], ["O", "2i", 0.0148, 0.037, 0.1553], ["O", "2i", 0.0495, 0.4806, 0.6514], ["O", "2i", 0.0937, 0.1605, 0.6338], ["O", "2i", 0.2268, 0.8508, 0.7268], ["O", "2i", 0.2499, 0.8242, 0.9916], ["O", "2i", 0.3169, 0.074, 0.4461], ["O", "2i", 0.3335, 0.4384, 0.8774], ["O", "2i", 0.3407, 0.134, 0.981], ["O", "2i", 0.3642, 0.7543, 0.5148], ["O", "2i", 0.3931, 0.4196, 0.5629], ["O", "2i", 0.4227, 0.7613, 0.2706]]}}, "values": {"formation_energy_eV_per_atom": -1.785, "energy_above_hull_meV_per_atom": 2, "cohesive_energy_eV_per_atom": 4.82, "band_gap_eV": 1.31, "gap_is_direct": false, "least_direct_gap_eV": 1.32, "density_g_per_cm3": 4.04, "volume_Å3_per_atom": 11.87, "magnetic_order": "ferrimagnetic", "kind_of_order_is_decided_in_this_method": true, "net_moment_μB_per_formula_unit": 0.0, "dimensions_of_bonding": 3, "is_polar": false, "nearest_neighbours_Å": {"P–O": 1.5, "Cu–O": 1.88, "K–O": 2.69}, "neighbours": {"K": "9 O at 2.69 to 3.20 Å [2 more O at 3.42 to 3.49 Å]", "Cu1 and Cu4": "5 O at 1.88 to 2.24 Å", "Cu2 and Cu3": "5 O (4 at 1.92 to 2.03 and 1 at 2.37 to 2.42 Å) [more O from 2.89 Å]", "P1, P2 and P3": "4 O at 1.50 to 1.56 Å", "O1": "1 P at 1.52 Å, 1 Cu at 2.01 Å (P–O–Cu 120°) and 2 K at 2.69 and 2.85 Å", "O2 and O9": "1 P at 1.52 Å, 1 Cu at 1.88 to 1.97 Å (P–O–Cu 139 to 140°) and 1 K at 2.74 to 2.78 Å", "O3, O6 and O12": "1 P at 1.55 to 1.56 Å, 2 Cu (1 at 1.91 to 1.95 and 1 at 2.22 to 2.37 Å) and 1 K at 2.94 to 3.11 Å", "O4": "1 P at 1.53 Å and 2 Cu at 1.93 and 2.42 Å", "O5, O7 and O10": "1 P at 1.55 to 1.56 Å and 2 Cu at 1.92 to 2.04 Å", "O8": "1 P at 1.56 Å and 2 Cu at 1.91 and 2.14 Å", "O11": "1 P at 1.50 Å, 1 Cu at 1.92 Å (P–O–Cu 159°) and 2 K at 3.12 and 3.20 Å"}, "shortest_distances_of_other_pairs_Å": {"Cu–Cu": 2.95, "K–P": 3.38, "K–Cu": 3.53}, "lowest_mixture_of_other_formulas": [{"formula": "Cu3(PO4)2", "space_group": "P-1", "share_of_atoms": 0.65, "formation_energy_eV_per_atom": -1.667, "structure_is_from": "the Materials Project"}, {"formula": "KCuPO4", "space_group": "Pbca", "share_of_atoms": 0.35, "formation_energy_eV_per_atom": -2.011, "structure_is_from": "the Materials Project"}], "energy_above_that_mixture_meV_per_atom": 2}, "measured": ["Measured at an unlisted temperature: a = 7.433 Å, b = 7.839 Å, c = 9.464 Å, α = 108.28°, β = 112.68° and γ = 92.73° (Effenberger, Zeitschrift für Kristallographie 180, 43, 1987; COD 8104237). The relaxed volume is 0.1% larger. In the measured cell, the relaxed fractional coordinates put every atom within 0.15 Å of its measured place.", "Measured: volume 11.85 Å³/atom (diffraction)."], "notes_on_the_results": {"notes": ["DFT reaches this structure both by itself and after a learned potential has taken the relaxation's first steps. No distortion of lower symmetry was looked for, except any that an order of spins or orbitals brings, so the crystal may be unstable against one.", "Through its 5 O, Cu1 shares an edge with 1 Cu, and corners with 1 Cu (Cu–O–Cu 107°) and 5 P. Through its 5 O, Cu2 shares edges with 2 Cu, and corners with 1 Cu (Cu–O–Cu 107°) and 5 P. Through their 5 O, Cu3 and Cu4 each share edges with 2 Cu, and corners with 5 P. Through their 4 O, P1 and P3 each share corners with 7 Cu. Through its 4 O, P2 shares corners with 6 Cu. That count leaves out K.", "The relaxed crystal is itself among the listed phases, one from the Materials Project, and the Materials Project or the COD lists a sample in its space group.", "Its opposed Cu moments are equal, as in an antiferromagnet, and it counts as ferrimagnetic only because no symmetry relates their sites.", "The band gap is indirect, from a point near k = (−0.38, 0.05, 0.33) to the zone-boundary point k = (0.5, 0.5, −0.5). Both edges of the gap belong to the spin of the negative moments. The least direct gap within one spin lies at the zone-boundary point k = (0.5, −0.5, 0). Here k is in the reciprocal axes of the conventional cell.", "Without a U, the gap in r²SCAN of a compound with moments on an open d shell can be several times too narrow."]}, "run_times": {"relaxation_and_ground_state": ["The learned potential PET-MAD, first guess at the structure, which DFT may not use (40 atoms): 16 s on 4 vCPUs (Intel Xeon).", "r²SCAN single point, 64 runs: from 9 s (40 atoms, 3×3×3 k-mesh, light settings) to 62 s (80 atoms, 48 k-points, spin-polarised) on 16 vCPUs (AMD EPYC), summing to 28 min.", "r²SCAN relaxation, 4 runs (spin-polarised): from 29 s (40 atoms, 18 k-points, 6 steps) to 60 s (40 atoms, 45 k-points, 7 steps) on 16 vCPUs (AMD EPYC), summing to 3.0 min.", "r²SCAN single point with band energies, 2 runs (40 atoms, 96 k-points, spin-polarised): 95 s (bands at 98 k-points) and 1.7 min (bands at 117 k-points) on 16 vCPUs (AMD EPYC).", "Together these used 9.2 vCPU-hours."]}}